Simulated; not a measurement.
{"material": "amorphous Sb₄₈Ge₁₆Te₃₆", "nominal_atomic_percent": {"Ge": 16.0, "Sb": 48.0, "Te": 36.0}, "how_its_cells_were_made": "A learned potential (a NEP) cooled 6 melts of about 100 atoms (starting temperature 1200 K) at 0.7 to 6.3 K/ps, under 0.3 GPa, and another, PET-MAD, annealed them. VASP, in r²SCAN+rVV10 without spin, then relaxed each glass's atoms and volume at 0 K. The melts were cooled under a load, which was chosen to bring six trial glasses near their measured densities. So fast a quench leaves more disorder than a real glass has, and the composition may really crystallise or unmix.", "cells": 6, "density": {"method": "The volume that VASP's r²SCAN+rVV10 gave after the learned potential's quench.", "known_error": "It was about 4% under the measured density in 32 chalcogenide glasses and films.", "g_per_cm3": 5.79}, "thermal_conductivity": {"method": "Calculated by the harmonic theory of Allen and Feldman, in r²SCAN+rVV10 without spin, by our plane-wave PAW DFT code. That relaxed each cell's atoms again at its volume, to 0.003 eV/Å, and found its force constants by perturbation theory, at 300 eV and Γ. They were interpolated to 4×4×4 wavevectors, with the long-ranged forces of the Born charges. Those forces are left out in cells 1, 2, 3, 5 and 6, and the levels there are smeared by 0.05 eV. A mode's diffusivity sums its couplings to the others by the heat flux, and we gave that sum's delta function a Gaussian's standard deviation of 0.29 meV, which is four spacings of the lower half of the modes. The modes have Bose–Einstein statistics, and the structure is frozen at every temperature. Anharmonicity, the long free paths of sound waves, any electrons' heat and a film's interfaces are left out.", "known_error": "It usually reads low, and it failed its check on changes. For about 35 chalcogenide glasses and films at room temperature, it gave a median of about 0.75 of the measured value, and 0.6 to 1.15 for eight in ten. Most bulk selenides read about 0.7, as did Ge₂Sb₂Te₅, the best-measured film, while one laboratory's films and two Te-rich glasses mostly read high. It followed the changes among bulk Ge–Ga–Se glasses, but among like tellurides it did worse than assuming none. Other temperatures are unchecked, and many such glasses soften or crystallise below 600 K.", "numerical_tests": "In tests on about ten chalcogenide cells, another k-point moved the value at 300 K by up to 4%, and the recommended 500 eV by about 1% at most. Leaving out the Born charges' forces lowered it by 2 to 6%. VASP's force constants, with our own sum, gave 7% more in one cell. Twice the atoms moved GeSe₂'s by −1 ± 3%.", "at_300_k_w_per_m_k": 0.146, "its_standard_error_over_the_cells": 0.001, "by_cell_at_300_k_w_per_m_k": {"1": 0.149, "2": 0.14, "3": 0.149, "4": 0.144, "5": 0.144, "6": 0.148}, "thermal_diffusivity_at_300_k_mm2_per_s": 0.12, "by_temperature_w_per_m_k": {"100 K": 0.137, "150 K": 0.142, "200 K": 0.144, "250 K": 0.145, "300 K": 0.146, "400 K": 0.146, "500 K": 0.147, "600 K": 0.147}, "notes_on_the_results": {"cautions": ["Cell 5: Its response to a field was very uneven, or off by over 10% by the program's estimate, so it was run again without the field."]}}, "minimum_thermal_conductivity": {"method": "Cahill and Pohl's formula, for comparison, with the speeds of sound from Voigt's averages of VASP's r²SCAN+rVV10 elastic constants. For those a learned potential proposed how the ions follow a strain.", "known_error": "It reads high. For about 35 chalcogenides, the value at 300 K was a median 1.3 times the measured one, and 1.1 to 2.1 for eight in ten. Such cells' Young's moduli average about 14% under the measured ones, so the speeds are probably a little low.", "longitudinal_and_transverse_speeds_km_per_s": [2.36, 1.29], "at_300_k_w_per_m_k": 0.26, "at_high_temperature_w_per_m_k": 0.27}, "thermodynamics": {"method": "Our harmonic sums over the same r²SCAN+rVV10 modes of our DFT code, at constant volume.", "known_error": "They weren't checked against measurements. They leave out anharmonicity, expansion, the glass transition and the configurational entropy.", "heat_capacity_j_per_g_k": {"100 K": 0.174, "150 K": 0.194, "200 K": 0.203, "250 K": 0.207, "300 K": 0.209, "400 K": 0.212, "500 K": 0.213, "600 K": 0.214}, "vibrational_entropy_at_300_k_j_per_k_and_mole_of_atoms": 47.8, "zero_point_energy_mev_per_atom": 19.2}, "vibrations": {"method": "Our sums over the same harmonic r²SCAN+rVV10 modes and Allen–Feldman diffusivities of our DFT code, with the cells pooled. A participation ratio is 1 where all atoms share a mode's energy equally.", "known_error": "They weren't checked against measurements. In four cells of various glasses, VASP's wavenumbers agreed within about 5 cm⁻¹ (root mean square). So small a cell describes the lowest band poorly, and overstates a localised mode's participation ratio.", "columns": ["per cent of the modes", "their mean diffusivity in mm²/s", "per cent of the conductivity at 300 K", "their mean participation ratio at Γ", "per cent of the infrared intensity at Γ, by the Born charges of cell 4"], "by_wavenumber_per_cm": {"0 to 20": [2.9, 0.484, 12.1, 0.4, 1.5], "20 to 40": [11.6, 0.28, 27.6, 0.48, 5.1], "40 to 60": [15.9, 0.195, 26.5, 0.5, 7.9], "60 to 80": [15.3, 0.14, 18.1, 0.47, 11.3], "80 to 100": [8.1, 0.084, 5.7, 0.3, 19.1], "100 to 120": [5.9, 0.043, 2.1, 0.17, 16.0], "120 to 140": [8.2, 0.042, 2.9, 0.19, 11.2], "140 to 160": [13.1, 0.031, 3.4, 0.21, 11.8], "160 to 180": [8.5, 0.019, 1.3, 0.15, 7.5], "180 to 200": [3.7, 0.005, 0.2, 0.05, 3.4], "200 to 220": [3.9, 0.005, 0.1, 0.04, 3.4], "220 to 240": [1.8, 0.002, 0.0, 0.03, 1.4], "240 to 260": [0.9, 0.001, 0.0, 0.03, 0.1], "260 to 280": [0.2, 0.0, 0.0, 0.02, 0.1], "280 to 300": [0.1, 0.0, 0.0, 0.03, 0.0]}}, "notes_on_the_results": {"remarks": ["3 of the 6 melts showed Bragg peaks at first, and ended amorphous only when cooled again, faster."]}, "run_times": ["r²SCAN+rVV10 relaxation, perturbation theory and Allen–Feldman sums in our DFT code, 5 runs (100 atoms): 2,747 to 3,176 s each on 16 vCPUs (AMD EPYC).", "r²SCAN+rVV10 relaxation, perturbation theory with a field and Allen–Feldman sums in our DFT code, 2 runs (100 atoms): 2,931 to 3,136 s each on 16 vCPUs (AMD EPYC)."]}